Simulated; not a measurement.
{"material": "Sn₄As₃ on GaN(0001)", "family": "contacts to nitride semiconductors", "design": {"semiconductor": "GaN", "face": "(0001)", "contact": "Sn4As3"}, "name": "Sn₄As₃ on GaN(0001)", "semiconductor": "GaN", "semiconductor_face": "(0001)", "contact": "Sn4As3", "contact_structure": "relaxed from COD 1010003", "contact_space_group": "R-3m", "spin": "none, so any magnetic order is left out", "terminating_element": null, "segregated_element": null, "method": "Periodic cells of alternating semiconductor and contact, each with two interfaces and its own orientation of the contact, which takes the strain. The learned potential PET-MAD chose each cell's endings and arrangement. Our DFT code then relaxed all but the semiconductor's middle in r²SCAN (PAW, 480 eV). A barrier joins r²SCAN's Fermi level to the bulk's HSE06 band edges through the electrostatic potential in that middle, with spin–orbit coupling in the valence edge. It is the named face's, and the interface energy is the mean of that face's and the opposite one's. The interface energy is against the bulk semiconductor and the strained contact, whose strain energy is the learned potential's, at the chemical potentials given, which are in the middle of any range that is left free, and against the pure element for any added atoms. That with no reservoir has each cell at the potentials that favour it least, of those that the two crystals allow. A relaxation has settled once its forces are under 0.12 eV/Å and the next step promises under 0.03 eV, or once they are under 0.35 eV/Å and two steps have gained under 0.03 eV.", "check_against_measurements": {"summary": "This method failed its comparison with measurements on such contacts. Against published electron barriers of 13 contacts on GaN and AlN, it was 1.16 eV off (root mean square), though studies of n-type and p-type layers differ by more than that among themselves. Within one study, the difference between two contacts was 1.00 eV off, which is worse than the 0.42 eV of predicting none. AlGaN₂, BN, most compounds and interface energies are unchecked. That comparison came before the search was made to favour stoichiometric faces, and a rerun of most of its cases was still worse than predicting none. The calculated gaps of GaN and AlN are 3.15 and 5.61 eV, against a measured 3.43 (Liu et al., MRS Proceedings) and 6.02 (Physical Review B 82, 075208, 2010). So these values are this method's, and aren't known to be a real contact's.", "properties": {}}, "notes": ["with one cell, the barrier is that of the arrangement found, and another search could give a different one", "on this polar face the barrier is rough, as the potential's slope in the semiconductor's middle is followed in a straight line to the face", "arsenic's chemical potential is against its layers as r²SCAN relaxed them, which lie much further apart than in grey arsenic", "every interface is clean and at 0 K; the search lets the outer 3 to 4 Å of each crystal mix, which for a reactive metal can take up most or all of the contact, as that may be only 11 Å thick", "the search is short and can miss the lowest arrangement, and the barriers have no image lowering or band bending", "the k-mesh is shifted to leave out the zone's centre, so states at a band's very edge aren't sampled; a negative barrier means that the Fermi level lies in the band, and its size is rough", "VASP supplied the band edges' small steps from the k-mesh to the true extrema, and the spin–orbit shift", "in choosing the cells, any more or less N than a stoichiometric face has was priced at whichever end of the semiconductor's range of chemical potentials favours it least", "the search could add or remove outer atoms, so the element that meets the contact needn't be the one that usually ends this face"], "electron_barrier_eV": 0.48, "hole_barrier_eV": 2.67, "hse06_band_gap_eV": 3.15, "interface_energy_J_per_m2": 1.63, "interface_energy_with_no_reservoir_J_per_m2": 1.72, "values_are": "means over the cells", "cells_without_a_result": 0, "barrier_standard_error_eV": 0.27, "barrier_standard_error_is": "from the 0.27 eV by which such a contact's cells usually scatter", "chemical_potentials_against_the_elements_eV": {"Ga": -0.65, "N": -0.65, "Sn": -0.11, "As": -0.14}, "cells": [{"contact_face": "(0001)", "contact_strains_percent": [2.6, 2.6], "area_angstrom2": 61.6, "formula": "As20Ga63N63Sn33", "electron_barrier_eV": 0.48, "hole_barrier_eV": 2.67, "interface_energy_J_per_m2": 1.63, "rough_electron_barrier_at_the_opposite_face_eV": 1.55, "k_mesh": [4, 4, 1], "largest_force_eV_per_angstrom": 0.083, "relaxation_settled": true, "thickest_mixed_layer_angstrom": 0.0, "contact_atoms": 53, "contact_atoms_over_3.6_angstrom_from_the_semiconductors": 42, "structure_from_the_learned_potential": {"lattice_angstrom": [[-1.594, 8.284, 0.0], [-6.377, -5.523, 0.0], [-1.946, 2.571, 48.561]], "species": ["As", "As", "Sn", "Sn", "Sn", "Sn", "As", "Sn", "Sn", "Sn", "Sn", "Sn", "As", "N", "N", "N", "N", "N", "N", "N", "Ga", "Ga", "Ga", "Ga", "Ga", "Ga", "Ga", "N", "N", "N", "N", "N", "N", "N", "Ga", "Ga", "Ga", "Ga", "Ga", "Ga", "Ga", "N", "N", "N", "N", "N", "N", "N", "Ga", "Ga", "Ga", "Ga", "Ga", "Ga", "Ga", "N", "N", "N", "N", "N", "N", "N", "Ga", "Ga", "Ga", "Ga", "Ga", "Ga", "Ga", "N", "N", "N", "N", "N", "N", "N", "Ga", "Ga", "Ga", "Ga", "Ga", "Ga", "Ga", "N", "N", "N", "N", "N", "N", "N", "Ga", "Ga", "Ga", "Ga", "Ga", "Ga", "Ga", "N", "N", "N", "N", "N", "N", "N", "Ga", "Ga", "Ga", "Ga", "Ga", "Ga", "Ga", "Ga", "N", "N", "N", "N", "N", "N", "N", "Ga", "Ga", "Ga", "Ga", "Ga", "Ga", "Ga", "Ga", "Ga", "N", "N", "N", "N", "N", "N", "Ga", "N", "Ga", "Ga", "Ga", "Sn", "Sn", "Sn", "Sn", "As", "As", "As", "As", "Sn", "Sn", "Sn", "Sn", "Sn", "Sn", "Sn", "Sn", "As", "As", "As", "As", "Sn", "Sn", "Sn", "Sn", "As", "As", "As", "As", "Sn", "Sn", "Sn", "Sn", "As", "As", "As", "As", "Sn", "Sn", "Sn", "Sn"], "cartesian_positions_angstrom": [[-1.529, 5.746, -17.453], [-6.863, -3.725, -17.402], [-4.92, -2.608, -15.909], [-5.741, 0.17, -15.876], [-3.164, 1.724, -16.465], [-3.896, 4.589, -16.745], [-1.567, -0.935, -14.221], [-6.153, 0.042, -12.883], [-3.502, 5.037, -12.805], [-4.858, -2.917, -12.89], [-7.464, 2.665, -12.815], [-3.279, 0.532, -12.812], [-1.692, 2.855, -12.619], [-3.208, 5.504, -10.711], [-7.948, 2.741, -10.701], [-4.799, -2.767, -10.7], [-6.351, -0.006, -10.698], [-3.163, 0.038, -10.7], [-1.608, 2.788, -10.712], [-4.783, 2.766, -10.632], [-1.588, -0.925, -10.114], [-4.755, -0.924, -10.064], [-1.586, 4.649, -10.052], [-6.316, 1.852, -10.028], [-4.802, 4.551, -10.027], [-6.374, -3.701, -10.058], [-3.248, 1.879, -10.009], [-1.59, -0.924, -8.142], [-1.591, 4.602, -8.111], [-4.774, -0.918, -8.113], [-6.383, -3.68, -8.115], [-4.787, 4.615, -8.076], [-6.382, 1.833, -8.076], [-3.173, 1.843, -8.07], [-1.6, 8.277, -7.466], [-3.189, 5.531, -7.464], [-4.784, 2.766, -7.454], [-3.175, -0.004, -7.464], [-6.37, -0.001, -7.455], [-4.785, -2.756, -7.457], [-1.59, 2.766, -7.448], [-4.786, -2.76, -5.51], [-6.374, -0.003, -5.508], [-3.185, -0.004, -5.513], [-4.782, 2.762, -5.503], [-0.003, 0.002, -5.514], [-1.591, 2.765, -5.505], [-3.184, 5.526, -5.513], [-6.376, -3.682, -4.865], [-1.592, 4.605, -4.865], [-4.78, -0.92, -4.866], [-6.377, 1.842, -4.87], [-1.592, -0.92, -4.865], [-3.188, 1.84, -4.869], [-4.781, 4.604, -4.869], [-6.377, -3.682, -2.917], [-1.594, 4.602, -2.917], [-4.783, -0.92, -2.917], [-6.377, 1.841, -2.917], [-1.594, -0.92, -2.917], [-3.188, 1.841, -2.917], [-4.783, 4.602, -2.917], [-4.783, -2.761, -2.277], [-6.377, 0.0, -2.277], [-3.188, 0.0, -2.277], [-4.783, 2.761, -2.277], [0.0, 0.0, -2.277], [-1.594, 2.761, -2.277], [-3.188, 5.522, -2.277], [-4.783, -2.761, -0.32], [-6.377, 0.0, -0.32], [-3.188, 0.0, -0.32], [-4.783, 2.761, -0.32], [0.0, 0.0, -0.32], [-1.594, 2.761, -0.32], [-3.188, 5.522, -0.32], [-6.377, -3.682, 0.32], [-1.594, 4.602, 0.32], [-4.783, -0.92, 0.32], [-6.377, 1.841, 0.32], [-1.594, -0.92, 0.32], [-3.188, 1.841, 0.32], [-4.783, 4.602, 0.32], [-6.377, -3.682, 2.277], [-1.594, 4.602, 2.277], [-4.783, -0.92, 2.277], [-6.377, 1.841, 2.277], [-1.594, -0.92, 2.277], [-3.188, 1.841, 2.277], [-4.783, 4.602, 2.277], [-4.783, -2.761, 2.917], [-6.377, 0.0, 2.917], [-3.188, 0.0, 2.917], [-4.783, 2.761, 2.917], [0.0, 0.0, 2.917], [-1.594, 2.761, 2.917], [-3.188, 5.522, 2.917], [-4.782, -2.761, 4.886], [-6.381, 0.0, 4.878], [-3.187, 0.002, 4.876], [-4.785, 2.757, 4.887], [-0.0, -0.002, 4.879], [-1.599, 2.761, 4.878], [-3.187, 5.524, 4.889], [-6.384, -3.684, 5.492], [-1.59, 4.598, 5.504], [-4.782, -0.91, 5.49], [-6.382, 1.837, 5.504], [-1.595, -0.913, 5.501], [-3.186, 1.838, 5.504], [-4.78, 4.599, 5.498], [-4.808, -2.742, 8.013], [-1.593, -0.9, 7.474], [-1.59, 4.59, 7.48], [-6.386, 1.83, 7.48], [-3.185, 1.832, 7.478], [-4.784, -0.904, 7.452], [-4.776, 4.595, 7.488], [-6.393, -3.685, 7.456], [-3.199, -0.003, 8.115], [-1.6, 2.75, 8.111], [-4.783, 2.73, 8.064], [-3.167, 5.548, 8.045], [-6.374, -0.013, 8.109], [-1.588, 8.296, 8.103], [-4.781, -0.935, 10.818], [-6.343, -3.666, 10.732], [-4.798, 4.618, 10.32], [-3.212, 0.01, 10.08], [-1.599, 2.739, 10.095], [-3.192, 5.566, 10.046], [-6.391, -0.026, 10.079], [-4.788, 2.748, 10.082], [-7.956, 2.775, 10.081], [-3.196, 1.829, 10.774], [-4.797, -2.747, 9.963], [-1.62, 4.594, 10.705], [-1.598, -0.872, 10.731], [-6.399, 1.808, 10.729], [-5.247, -2.431, 13.084], [-2.365, 4.337, 13.298], [-1.636, -0.321, 13.393], [-6.063, 1.558, 13.423], [-3.328, 1.802, 13.28], [-4.353, 5.77, 14.427], [-6.559, -0.743, 14.739], [-5.924, -4.974, 14.806], [-2.894, 0.436, 17.166], [-2.36, -2.619, 17.21], [-7.435, -0.634, 17.396], [-6.319, -5.999, 17.332], [-1.649, 2.118, 19.486], [-4.862, -0.559, 19.399], [-2.433, 6.277, 19.979], [-5.641, 3.526, 19.286], [-2.426, -0.13, 21.074], [-5.539, -2.93, 20.725], [-3.232, 3.829, 20.973], [-6.26, 1.254, 20.933], [-5.01, 5.886, 22.812], [-8.165, 3.153, 22.792], [-4.194, 1.742, 22.859], [-7.354, -1.012, 22.777], [-5.628, 3.553, 24.439], [-2.455, 6.343, 24.376], [-4.834, -0.609, 24.442], [-1.636, 2.192, 24.408], [-2.521, -0.083, 25.924], [-5.809, -2.834, 26.022], [-3.338, 4.07, 25.928], [-6.62, 1.298, 26.018], [-3.154, -2.424, 27.836], [-6.25, -5.158, 27.893], [-3.956, 1.783, 28.022], [-7.108, -0.97, 27.772], [-5.57, 3.649, 29.24], [-2.538, 6.414, 29.322], [-4.807, -0.602, 29.045], [-1.658, 2.27, 29.415]]}, "structure_relaxed_in_r2scan": {"lattice_angstrom": [[-1.594, 8.284, 0.0], [-6.377, -5.523, 0.0], [-1.85, 2.626, 48.605]], "species": ["As", "As", "Sn", "Sn", "Sn", "Sn", "As", "Sn", "Sn", "Sn", "Sn", "Sn", "As", "N", "N", "N", "N", "N", "N", "N", "Ga", "Ga", "Ga", "Ga", "Ga", "Ga", "Ga", "N", "N", "N", "N", "N", "N", "N", "Ga", "Ga", "Ga", "Ga", "Ga", "Ga", "Ga", "N", "N", "N", "N", "N", "N", "N", "Ga", "Ga", "Ga", "Ga", "Ga", "Ga", "Ga", "N", "N", "N", "N", "N", "N", "N", "Ga", "Ga", "Ga", "Ga", "Ga", "Ga", "Ga", "N", "N", "N", "N", "N", "N", "N", "Ga", "Ga", "Ga", "Ga", "Ga", "Ga", "Ga", "N", "N", "N", "N", "N", "N", "N", "Ga", "Ga", "Ga", "Ga", "Ga", "Ga", "Ga", "N", "N", "N", "N", "N", "N", "N", "Ga", "Ga", "Ga", "Ga", "Ga", "Ga", "Ga", "Ga", "N", "N", "N", "N", "N", "N", "N", "Ga", "Ga", "Ga", "Ga", "Ga", "Ga", "Ga", "Ga", "Ga", "N", "N", "N", "N", "N", "N", "Ga", "N", "Ga", "Ga", "Ga", "Sn", "Sn", "Sn", "Sn", "As", "As", "As", "As", "Sn", "Sn", "Sn", "Sn", "Sn", "Sn", "Sn", "Sn", "As", "As", "As", "As", "Sn", "Sn", "Sn", "Sn", "As", "As", "As", "As", "Sn", "Sn", "Sn", "Sn", "As", "As", "As", "As", "Sn", "Sn", "Sn", "Sn"], "cartesian_positions_angstrom": [[-1.649, 5.69, -17.447], [-6.854, -3.828, -17.396], [-4.966, -2.575, -15.959], [-5.845, 0.181, -15.892], [-3.207, 1.666, -16.411], [-4.026, 4.508, -16.787], [-1.57, -0.934, -14.175], [-6.138, 0.036, -12.902], [-3.499, 5.055, -12.802], [-4.866, -2.895, -12.922], [-7.422, 2.658, -12.824], [-3.294, 0.568, -12.819], [-1.655, 2.885, -12.602], [-3.203, 5.503, -10.698], [-7.94, 2.749, -10.693], [-4.791, -2.763, -10.687], [-6.349, -0.004, -10.676], [-3.162, 0.044, -10.694], [-1.6, 2.791, -10.687], [-4.774, 2.767, -10.605], [-1.582, -0.917, -10.128], [-4.754, -0.922, -10.071], [-1.579, 4.65, -10.045], [-6.316, 1.85, -10.037], [-4.803, 4.557, -10.032], [-6.361, -3.698, -10.059], [-3.239, 1.878, -10.007], [-1.587, -0.92, -8.136], [-1.588, 4.608, -8.094], [-4.77, -0.914, -8.103], [-6.379, -3.677, -8.104], [-4.782, 4.619, -8.065], [-6.379, 1.837, -8.066], [-3.169, 1.845, -8.055], [-1.598, 8.28, -7.474], [-3.186, 5.536, -7.469], [-4.781, 2.768, -7.464], [-3.17, -0.004, -7.47], [-6.365, 0.003, -7.461], [-4.781, -2.752, -7.464], [-1.586, 2.768, -7.451], [-4.784, -2.758, -5.503], [-6.372, -0.001, -5.501], [-3.183, -0.002, -5.506], [-4.78, 2.764, -5.498], [-0.002, 0.004, -5.509], [-1.589, 2.767, -5.496], [-3.182, 5.528, -5.506], [-6.374, -3.681, -4.874], [-1.591, 4.607, -4.874], [-4.779, -0.919, -4.875], [-6.376, 1.844, -4.88], [-1.591, -0.918, -4.874], [-3.187, 1.841, -4.879], [-4.78, 4.605, -4.88], [-6.377, -3.682, -2.917], [-1.594, 4.602, -2.917], [-4.783, -0.92, -2.917], [-6.377, 1.841, -2.917], [-1.594, -0.92, -2.917], [-3.188, 1.841, -2.917], [-4.783, 4.602, -2.917], [-4.783, -2.761, -2.277], [-6.377, 0.0, -2.277], [-3.188, 0.0, -2.277], [-4.783, 2.761, -2.277], [0.0, 0.0, -2.277], [-1.594, 2.761, -2.277], [-3.188, 5.522, -2.277], [-4.783, -2.761, -0.32], [-6.377, 0.0, -0.32], [-3.188, 0.0, -0.32], [-4.783, 2.761, -0.32], [0.0, 0.0, -0.32], [-1.594, 2.761, -0.32], [-3.188, 5.522, -0.32], [-6.377, -3.682, 0.32], [-1.594, 4.602, 0.32], [-4.783, -0.92, 0.32], [-6.377, 1.841, 0.32], [-1.594, -0.92, 0.32], [-3.188, 1.841, 0.32], [-4.783, 4.602, 0.32], [-6.377, -3.682, 2.277], [-1.594, 4.602, 2.277], [-4.783, -0.92, 2.277], [-6.377, 1.841, 2.277], [-1.594, -0.92, 2.277], [-3.188, 1.841, 2.277], [-4.783, 4.602, 2.277], [-4.783, -2.761, 2.917], [-6.377, 0.0, 2.917], [-3.188, 0.0, 2.917], [-4.783, 2.761, 2.917], [0.0, 0.0, 2.917], [-1.594, 2.761, 2.917], [-3.188, 5.522, 2.917], [-4.785, -2.761, 4.878], [-6.383, 0.002, 4.872], [-3.187, 0.003, 4.87], [-4.787, 2.758, 4.877], [-0.003, -0.001, 4.871], [-1.601, 2.763, 4.871], [-3.189, 5.526, 4.879], [-6.388, -3.685, 5.498], [-1.595, 4.6, 5.51], [-4.785, -0.91, 5.496], [-6.385, 1.84, 5.51], [-1.596, -0.913, 5.51], [-3.19, 1.84, 5.509], [-4.78, 4.6, 5.502], [-4.809, -2.744, 8.023], [-1.594, -0.902, 7.47], [-1.598, 4.596, 7.47], [-6.391, 1.836, 7.47], [-3.194, 1.835, 7.466], [-4.788, -0.901, 7.444], [-4.777, 4.598, 7.469], [-6.398, -3.685, 7.448], [-3.199, -0.002, 8.123], [-1.605, 2.753, 8.119], [-4.791, 2.736, 8.08], [-3.174, 5.548, 8.075], [-6.383, -0.008, 8.119], [-1.592, 8.297, 8.129], [-4.787, -0.932, 10.794], [-6.353, -3.654, 10.77], [-4.805, 4.619, 10.376], [-3.21, 0.008, 10.073], [-1.608, 2.742, 10.074], [-3.194, 5.565, 10.06], [-6.396, -0.021, 10.068], [-4.798, 2.75, 10.071], [-7.958, 2.779, 10.093], [-3.199, 1.833, 10.765], [-4.797, -2.749, 9.95], [-1.614, 4.586, 10.745], [-1.601, -0.868, 10.775], [-6.399, 1.806, 10.768], [-5.196, -2.444, 13.022], [-2.306, 4.353, 13.34], [-1.67, -0.369, 13.447], [-6.036, 1.506, 13.439], [-3.307, 1.814, 13.255], [-4.366, 5.696, 14.481], [-6.493, -0.822, 14.786], [-5.894, -5.003, 14.803], [-2.8, 0.368, 17.248], [-2.34, -2.669, 17.317], [-7.425, -0.645, 17.45], [-6.201, -5.979, 17.331], [-1.637, 2.267, 19.422], [-4.836, -0.507, 19.481], [-2.498, 6.322, 19.98], [-5.603, 3.589, 19.227], [-2.493, -0.088, 21.079], [-5.544, -2.931, 20.622], [-3.264, 3.843, 20.996], [-6.344, 1.229, 20.995], [-4.899, 6.04, 22.776], [-8.091, 3.243, 22.802], [-4.119, 1.878, 22.864], [-7.27, -0.912, 22.709], [-5.686, 3.521, 24.484], [-2.441, 6.299, 24.384], [-4.882, -0.643, 24.474], [-1.685, 2.115, 24.482], [-2.512, -0.15, 25.877], [-5.778, -2.813, 25.993], [-3.319, 4.026, 25.914], [-6.591, 1.315, 26.011], [-3.17, -2.497, 27.892], [-6.232, -5.227, 28.0], [-3.951, 1.752, 28.102], [-7.102, -0.92, 27.722], [-5.554, 3.582, 29.321], [-2.564, 6.379, 29.398], [-4.811, -0.645, 29.044], [-1.615, 2.206, 29.413]]}}], "notes_on_the_results": {"notes": ["the search could add or remove atoms at the chemical potentials given, as if from a reservoir, and the interface energy includes what that gained; had the two crystals been their only source, with pure elements left over, the same cells would give 1.72 J/m², or less if those elements reacted in turn"]}, "run_times": ["structure search with the learned potential PET-MAD (179 atoms): 542 s on 16 vCPUs (Intel Xeon).", "r²SCAN relaxation in our DFT code (179 atoms): 432 s on 16 vCPUs (AMD EPYC).", "r²SCAN single point in our DFT code (179 atoms): 341 s on 60 vCPUs (AMD EPYC)."]}